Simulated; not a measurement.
{"formula": "KMnF3", "space_group": "Pm-3m", "property": "a calculation that gave no result", "of": {"calculation": "magnetocrystalline anisotropy", "settings": {"functional": "r2SCAN", "self-consistent": false}}, "method": {"name": "magnetocrystalline anisotropy, for the crystal as relaxed in r²SCAN+U (U = 1.7 eV on Mn)", "program": "dft"}, "notes": ["The remaining notes are on the crystal's structure and ground state.", "In our tests on five chlorides and bromides, the gap in r²SCAN with a U was up to 1.5 eV too narrow. We have tested no fluoride, whose gap may be several eV too narrow.", "r²SCAN+U can choose the wrong magnetic order, or give one to a crystal that really has none."], "structure": {"cell": {"a": 4.197}, "sites": [["K", "1a", 0, 0, 0], ["Mn", "1b", 0.5, 0.5, 0.5], ["F", "3c", 0, 0.5, 0.5]], "relaxed_in": "r²SCAN+U (U = 1.7 eV on Mn)", "starting_structure": "a measured one from the Crystallography Open Database"}, "ground_state": {"method": "r²SCAN+U", "program": "dft", "energy_above_hull_meV_per_atom": 0, "magnetic_order": "antiferromagnetic"}, "notes_on_the_results": {"notes": ["It gave no orbital moments. Spin–orbit coupling is added to the collinear state by second variation. In r²SCAN the spin moments within atomic spheres are Mn ±4.20 μB. This calculation leaves out the U, so its moments and gap differ from the ground state's. Without spin–orbit coupling, and on a rough k-mesh, the gap is about 3.3 eV. The crystal and its order are cubic, so to second order in the coupling no direction is favoured. The fourth-order constant that is left isn't calculated. Orbital moments within atomic spheres are all under 0.002 μB. The finest k-mesh has 64 points, with 90 empty bands and a smearing of 0.05 eV."]}, "run_times": {"this_calculation": ["r²SCAN single point with force-theorem magnetic anisotropy (10 atoms, 4×4×4 k-mesh, spin-polarised): 20 s on 4 vCPUs (AMD EPYC)."]}}